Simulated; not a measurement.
{"formula": "CaMg(AsO4)F", "space_group": "C2/c", "property": "surface energy and band edges", "of": {"face": "(1 0 0)", "termination": "O, with O at 0.40 Å and CaMgAsF at 1.10 Å beneath it as cut"}, "method": {"name": "r²SCAN on a slab, with HSE06 for the band edges that are marked so", "program": "dft", "known_error": "In our tests on ten faces, ionisation energies were on average 0.4 eV off in HSE06 and 0.8 in r²SCAN, and up to 1.1 and 1.7 too low (MgO), and seven faces' affinities 0.3 and 0.4 eV off on average, and up to 0.9 and 1.2; the surface energy is untested."}, "notes": ["The band edges are the crystal's own, and leave out the face's states in the gap.", "The cut breaks 6.3 Ca–O (2.42 Å) and 6.3 Mg–O (2.07 Å) bonds per nm², for the two new faces together.", "The slab is bare and stoichiometric. A learned potential (PET-OMat) chose its cut and starting positions, from which r²SCAN relaxed it, with its middle held. A reconstruction may have been missed.", "The remaining notes are on the crystal's structure and ground state.", "The gap in r²SCAN is typically 20 to 30% too narrow, by our tests."], "structure": {"cell": {"a": 6.698, "b": 8.944, "c": 7.066, "beta": 113.42}, "sites": [["Ca", "4e", 0, 0.3322, 0.25], ["Mg", "4a", 0, 0, 0], ["As", "4e", 0, 0.6787, 0.25], ["O", "8f", 0.1133, 0.2151, 0.6203], ["O", "8f", 0.179, 0.438, 0.9231], ["F", "4e", 0, 0.0818, 0.25]], "relaxed_in": "r²SCAN", "starting_structure": "a measured one from the Crystallography Open Database", "slab": {"atoms": 96, "thickness_A": 18.4, "surface_cell": {"a": 7.07, "b": 8.94, "gamma": 90.0}}}, "values": {"surface_energy_J_per_m2": 0.61, "ionisation_energy_eV": 7.85, "electron_affinity_eV": 2.74, "ionisation_energy_hse06_eV": 8.7, "electron_affinity_hse06_eV": 2.38, "gap_at_face_eV": 4.58, "filled_surface_states_above_valence_top_eV": 0.54, "tensile_surface_stress_averaged_over_directions_N_per_m": 1.5, "outer_atoms_move_out_from_slab_middle_A": {"O": -0.07}}, "ground_state": {"method": "r²SCAN", "program": "dft", "energy_above_hull_meV_per_atom": 0, "magnetic_order": "none"}, "run_times": {"this_property": ["The learned potential PET-OMat, first guess at the structure, which DFT may not use (16 atoms): 9 s on 4 vCPUs (Intel Xeon).", "The learned potential PET-OMat, screening and relaxations of candidate slabs, 3 runs (at most 128 atoms): from 4.1 min (1 face) to 11 min (14 faces) on 16 vCPUs, summing to 19 min.", "r²SCAN relaxation in a fixed cell, 6 runs (cell with vacuum): from 33 s (48 atoms, 9 k-points, 6 steps) to 77 s (80 atoms, 9 k-points, 6 steps) on 16 vCPUs (AMD EPYC), summing to 4.4 min.", "r²SCAN single point, 10 runs (cell with vacuum): from 14 s (48 atoms, 6 k-points) to 50 s (80 atoms, 12 k-points) on 16 vCPUs (AMD EPYC), summing to 4.6 min.", "r²SCAN single point, 3 runs (16 atoms): from 12 s to 14 s (both of those: 60 k-points) on 4 vCPUs (AMD EPYC), summing to 40 s.", "r²SCAN single point with band energies, 3 runs (cell with vacuum): from 58 s (64 atoms, 12 k-points, bands at 29 k-points) to 2.7 min (80 atoms, 12 k-points, bands at 29 k-points) on 16 vCPUs (AMD EPYC), summing to 5.6 min.", "r²SCAN single point with band energies, 2 runs (16 atoms, bands at 1 k-point): 8 s (30 k-points) and 10 s (45 k-points) on 4 vCPUs (AMD EPYC).", "HSE06 single point (16 atoms, 30 k-points): 14 s on 16 vCPUs (AMD EPYC).", "HSE06 single point, 3 runs (cell with vacuum): from 12 min (48 atoms, 6 k-points) to 90 min (64 atoms, 4 k-points) on 16 vCPUs (AMD EPYC), summing to 2.0 h.", "Together these used 40 vCPU-hours.", "These runs were for 3 cuts of its faces together."]}}